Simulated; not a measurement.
{"step": "Mo((CH3)3CNH)(NH2)* + H* → Mo(NH2)* + (CH3)3CNH2*", "face": "β-Mo₂N(001)", "about": "Part of a network of reactions for the thermal atomic layer deposition of Mo2N on itself. The slab was cut from the crystal at rev-vdW-DF2's lattice (a = 4.244, c = 7.987 Å), and is 10.3 Å thick, with its lowest 67% of atoms held and Mo and N outermost. In rev-vdW-DF2 it had the lowest surface energy of 12 endings with the film's own formula, of 8 low-index faces that aren't polar, each in its smallest cell. In rev-vdW-DF2's tests of this slab with Cl, CO and an adatom, a finer k-mesh than the energies' moved an energy of adsorption by up to 0.03 eV (1.3%), a wider cell (where the site was the same) by 0.01 eV (0.4%), and more held layers by 0.01 eV (0.6%), where the percentages are of those energies' mean size. In rev-vdW-DF2 3.5% of the bulk crystal's phonon modes are imaginary, down to 125i cm⁻¹, so it may distort, though this slab didn't. By that functional's static energies this ending would take up more N wherever the film is stable, so a lone fragment here binds to a face that would probably be partly covered. Vibrations are taken on a rigid slab, so by the reduced mass the stretch of a bond to one of its N, other than H's, can be a quarter or more too low. The film is taken to be this form of the crystal, though it may grow in another, or be amorphous.", "method": "Plane-wave PAW DFT in our DFT code. rev-vdW-DF2 made the structures and vibrations, from starts that learned potentials proposed, and r²SCAN+rVV10, optB88-vdW and RPBE are single points on those structures. optB88-vdW is close kin to rev-vdW-DF2, so their agreement shows little, and RPBE has no dispersion, so it binds large fragments too weakly. A star marks what is adsorbed. Each fragment is alone in its cell on a clean face, where a film that grows is crowded and rough. Energies are electronic, with no zero-point energy unless they say so. The slab is Mo72N36, with its lowest 72 atoms held, in a cell of 1.08 nm² by 30 Å, with a dipole correction. Its k-mesh is 2×2 shifted for structures and 3×3 shifted for energies, which are extrapolated from a Gaussian smearing of 0.2 eV. Each energy had a search for lower electronic states. rev-vdW-DF2's also tested for a magnet, and the other methods have spin only where it found one. Wavenumbers are with the slab held still, so by the reduced mass the stretch of a bond to one of its atoms is too low, by up to about half where that atom is much the lighter. Reactants and products are each at their lowest found, and apart, from runs that aren't among those timed here. Atoms count as bonded within 1.22 times the sum of their covalent radii plus 0.1 Å, and hollows of different stacking aren't told apart.", "search": "The learned potential PET-MAD began 36 scans and 80 guesses with the bonds half made, and refined the lowest. Another learned potential climbed from 32 copies of the lowest tops. DFT tried 3 of the lowest paths, and a lower one may exist. Moves between sites and conformers are taken to be faster than the step. One calculator jumped between all these structures, which is the likely cause of any warning on its trajectory's energy.", "known_errors": ["Against 15 barriers of small molecules on Ru, Rh, Ir and NiAl, derived from measurements (three are those of functionals that match molecular beams, one of them RPBE), the mean absolute error was 0.41 eV (46% of the mean size) in rev-vdW-DF2, 0.50 (55%) in r²SCAN+rVV10, 0.35 (39%) in optB88-vdW and 0.16 (18%) in RPBE. On average rev-vdW-DF2 put the 7 from the gas 0.56 eV (77%) too low, the 5 splittings on the surface 0.29 eV (31%) too low and the 3 recombinations 0.28 eV (22%) too high. In rev-vdW-DF2, 29 differences between them of over 0.2 eV (0.87 on average) were 58% off, and 86% had the right sign. So rev-vdW-DF2 missed our pass mark (0.2 eV and 25%, with differences under 50% off and 85% right in sign). RPBE met it. Trends between faces are barely tested. No measured case had a halogen, a precursor or a large ligand, or was on Mo or a silicide.", "In all 26 whole reactions that were checked against tabulated enthalpies (of metal halides, carbonyls and RuO₄), all four methods put the way from the gaseous precursor to the film too far uphill, by a mean 1.6 to 1.9 eV a molecule (47% to 57% of the mean size). Their spread doesn't show this error, and how it's shared among the steps is unknown.", "A random 162 steps were searched again on PET-MAD alone, about three times as hard and from another seed. In rev-vdW-DF2 its top was over 0.1 eV lower (about 14% of a typical barrier) in 24, and that much higher in 11. Only 10 of the lower ones were converged saddles that lead to the products, and those were at most 0.5 eV lower.", "As a test of the program alone, VASP made r²SCAN+rVV10 single points on the same structures for 1099 steps of smaller fragments without spin. Its barriers differed from our DFT code's by a mean 0.004 eV (0.6% of their mean size), and by at most 0.03."], "reaction_energy_eV": {"rev-vdW-DF2": 1.09, "r²SCAN+rVV10": 1.07, "optB88-vdW": 1.11, "RPBE": 0.96, "range": "0.15 eV, 14% of their mean size (0.04 eV without RPBE)", "signs": "agree"}, "in_rev-vdW-DF2": {"apart": {"Mo((CH3)3CNH)(NH2)*": "Mo to 4 Mo; N to 1 Mo (×2)", "H*": "H to 4 Mo", "Mo(NH2)*": "Mo to 5 Mo and 1 N; N to 1 Mo", "(CH3)3CNH2*": "N to 1 Mo"}, "at_the_top": {"bonds_to_the_slab_Å": {"Mo1–Mo(s)": [2.46, 2.51, 2.56, 2.81, 3.28], "N15–Mo(s)": [2.38], "N17–Mo(s)": [2.19]}, "own_bonds_Å": {"C2–C6": 1.53, "C6–C7": 1.53, "C6–C11": 1.53, "C6–N15": 1.5, "Mo1–N17": 2.08}, "bader_charge_e": -0.1, "bader_charges_e": {"Mo1": 0.41, "C2": 0.02, "C6": 0.33, "C7": 0.01, "C11": -0.04, "N15": -1.04, "N17": -1.18}, "work_function_eV": {"clean": 4.15, "with_it": 2.91}, "d_band_centre_of_the_bonded_atoms_when_clean_eV": -0.33, "largest_move_of_a_slab_atom_Å": 0.16}}, "doubts": ["Some of these results are doubtful; see the notes after them."], "notes_on_the_results": {"doubts": ["Mo((CH3)3CNH)(NH2)* had the program's warning on its electronic state: density in vacuum."]}, "run_times": ["a search for a fragment's poses with the learned potential PET-MAD (127 atoms): 1,132 s on 16 vCPUs (AMD EPYC).", "a search for a step's saddles with the learned potential PET-MAD (128 atoms): 4,508 s on 16 vCPUs (Intel Xeon).", "rev-vdW-DF2 search for a saddle and its ends in our DFT code, with the learned potential PET-MAD choosing the steps (128 atoms): 3,939 s on 16 vCPUs (AMD EPYC).", "rev-vdW-DF2 relaxation of a slab in our DFT code (108 atoms): 56 s on 16 vCPUs (AMD EPYC).", "rev-vdW-DF2 single point on a slab in our DFT code, with a search for lower electronic states, 3 runs (108 to 128 atoms): 44 to 1,734 s each on 16 vCPUs (AMD EPYC, Intel Xeon).", "r²SCAN+rVV10 single point on a slab in our DFT code, with a search for lower electronic states, 2 runs (108 to 128 atoms): 206 to 467 s each on 16 vCPUs (AMD EPYC, Intel Xeon).", "optB88-vdW single point on a slab in our DFT code, with a search for lower electronic states, 2 runs (108 to 128 atoms): 94 to 107 s each on 16 vCPUs (AMD EPYC, Intel Xeon).", "RPBE single point on a slab in our DFT code, with a search for lower electronic states, 2 runs (108 to 128 atoms): 61 to 261 s each on 16 vCPUs (AMD EPYC, Intel Xeon).", "searches for saddles and their ends with a learned potential, and not DFT (128 atoms): 39 s on one shared H100.", "rev-vdW-DF2 force constants of an adsorbate by finite differences in our DFT code, 4 runs (128 atoms): 760 to 2,254 s each on 16 vCPUs (AMD EPYC, Intel Xeon)."]}